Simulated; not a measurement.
{"material": "amorphous Er₀.₈Ti₀.₂O₀.₉₇N₀.₄₂ on Ge", "family": "amorphous insulators on silicon, germanium and other cubic channels", "design": {"channel": "Ge", "host": "Er", "guest": "Ti", "share": 0.2, "nitrogen": 0.3}, "what": "one periodic stack of partly crystallised Er₀.₈Ti₀.₂O₀.₉₇N₀.₄₂ and Ge(001), with two interfaces", "formula": "Er43Ti11Ge88N27O62", "method": "A stack is periodic, with two abrupt interfaces on Ge(001), and has no native oxide, interlayer, hydrogen or fixed charge. The insulator has just enough extra anions to take the electrons of the faces' cut bonds. The insulator was melted and quenched between the faces by the learned potential PET-MAD, with every mass set to 25 u, under restraints that keep the channel whole, its back bonds free of anions, the anions apart and the film unpolarised. Then r²SCAN relaxed it for up to about eight steps at one k-point, with the channel's inner planes held, and lined up the two sides by the potentials at their atoms. The insulator's edges are medians over 6 cells of the glass alone, which PET-MAD quenched and r²SCAN relaxed. They are from PBE0 with 1/ε∞ of exact exchange, in one snapshot of PET-MAD's zero-point and 300 K vibrations. The channel's edges are HSE06's at r²SCAN's lattice, with the valence edge raised as spin–orbit coupling raises r²SCAN's. The code is our DFT code, but for the channel's lattice and spin–orbit shift and the glass's ε∞, which are VASP's.", "check_against_measurements": {"summary": "This method failed its check, against internal photoemission from one group on 12 channels and photoemission from seven groups on silicon. Between channels, a change in the insulator's conduction edge over the channel's valence edge was 0.68 eV off (root mean square), where 0.5 was allowed and predicting no change gives 0.70. A change of insulator was 0.69 eV off for electrons, against 0.64, and 0.87 for holes, against 0.92. Without silica, both were about twice as far off as predicting no change. Against internal photoemission, the conduction edges of insulators other than silica lay 0.5 eV too low on silicon, on average, and 0.5 eV too high on germanium. Barriers for holes were 0.7 eV too high on average, and Al₂O₃'s and HfO₂'s on silicon 0.9 to 2.3 eV too high. Nine of the alloy channels weren't compared, SiGe among them. The channel's gap, which the barrier for electrons subtracts, is unchecked, as are the density, the permittivity and the bonds.", "properties": {}}, "known_limit": "Where our DFT code holds a lanthanide's 4f shell in the core, it uses pslibrary's PAW files with an added f projector. That projector was set by agreement with VASP, so a repeat in VASP isn't wholly independent.", "caveats": ["The potential feels no long-range field, and it sets where the ions near the interface end up, and so the interface's dipole. Melting eight pairs again in r²SCAN moved their mean barriers by up to 0.7 eV, and the standard errors leave that out.", "A stack has a gap if r²SCAN gives it over 0.3 eV at its one k-point. The others are averaged in, and the mean is unsound if they are the majority.", "The learned potential treated Er as Y. DFT has Er with its 4f shell in the core, so the edges leave out any 4f levels.", "By our own rule, a cell is partly crystallised if its cations' strongest Bragg peak is over half a perfect crystal's. Glassy ones have 0.15 to 0.4 of it, and some lie between.", "The hybrid's gaps of these glasses can miss those of real films by about 2 eV either way. Silica's is 9.9 eV against a measured 8.9 (Afanas'ev and Stesmans, 2000)."], "this_stack": {"electron_barrier_ev": null, "hole_barrier_ev": null, "r2scan_gap_at_one_k_point_ev": 0.079}, "mean_of_all_stacks": {"electron_barrier_ev": null, "hole_barrier_ev": null, "percent_with_a_gap": 40.0}, "partly_crystallised": true, "strongest_bragg_peak_of_the_cations": 0.595, "mean_atom_of_the_channel_faces": {"bonds_to_insulator_anions": 1.75, "bonds_to_insulator_cations": 0.0, "bonds_along_the_face": 0.125, "share_with_under_four_bonds": 0.125}, "largest_force_left_ev_angstrom": 0.102, "quench_ps": 13.8, "structure_from_learned_potential": {"lattice_angstrom": [[11.361, 0.0, 0.0], [0.0, 11.361, 0.0], [0.0, 0.0, 33.117]], "sites_fractional": [["Ge", 0.0438, 0.0085, 0.4316], ["Ge", 0.2257, 0.2321, 0.4281], ["Ge", 0.0492, 0.5472, 0.4264], ["Ge", 0.2606, 0.7443, 0.4259], ["Ge", 0.4494, 0.9624, 0.4275], ["Ge", 0.8042, 0.2566, 0.433], ["Ge", 0.5177, 0.5214, 0.441], ["Ge", 0.725, 0.7516, 0.4329], ["Ge", 0.1246, 0.3784, 0.3845], ["Ge", 0.3741, 0.1282, 0.386], ["Ge", 0.1372, 0.8721, 0.3843], ["Ge", 0.3884, 0.6129, 0.3861], ["Ge", 0.6407, 0.3802, 0.3957], ["Ge", 0.8937, 0.1162, 0.3868], ["Ge", 0.6176, 0.8786, 0.3851], ["Ge", 0.8774, 0.6375, 0.3919], ["Ge", 0.9997, 0.2506, 0.3426], ["Ge", 0.2528, 0.0038, 0.342], ["Ge", 0.0013, 0.754, 0.3443], ["Ge", 0.2541, 0.5013, 0.3429], ["Ge", 0.5114, 0.2569, 0.3472], ["Ge", 0.7524, 0.0032, 0.3448], ["Ge", 0.4995, 0.7484, 0.3426], ["Ge", 0.7544, 0.5023, 0.3471], ["Ge", 0.125, 0.125, 0.3002], ["Ge", 0.375, 0.375, 0.3002], ["Ge", 0.125, 0.625, 0.3002], ["Ge", 0.375, 0.875, 0.3002], ["Ge", 0.625, 0.125, 0.3002], ["Ge", 0.875, 0.375, 0.3002], ["Ge", 0.625, 0.625, 0.3002], ["Ge", 0.875, 0.875, 0.3002], ["Ge", 0.0, 0.0, 0.2573], ["Ge", 0.25, 0.25, 0.2573], ["Ge", 0.0, 0.5, 0.2573], ["Ge", 0.25, 0.75, 0.2573], ["Ge", 0.5, 0.0, 0.2573], ["Ge", 0.75, 0.25, 0.2573], ["Ge", 0.5, 0.5, 0.2573], ["Ge", 0.75, 0.75, 0.2573], ["Ge", 0.125, 0.375, 0.2144], ["Ge", 0.375, 0.125, 0.2144], ["Ge", 0.125, 0.875, 0.2144], ["Ge", 0.375, 0.625, 0.2144], ["Ge", 0.625, 0.375, 0.2144], ["Ge", 0.875, 0.125, 0.2144], ["Ge", 0.625, 0.875, 0.2144], ["Ge", 0.875, 0.625, 0.2144], ["Ge", 0.0, 0.25, 0.1715], ["Ge", 0.25, 0.0, 0.1715], ["Ge", 0.0, 0.75, 0.1715], ["Ge", 0.25, 0.5, 0.1715], ["Ge", 0.5, 0.25, 0.1715], ["Ge", 0.75, 0.0, 0.1715], ["Ge", 0.5, 0.75, 0.1715], ["Ge", 0.75, 0.5, 0.1715], ["Ge", 0.125, 0.125, 0.1286], ["Ge", 0.375, 0.375, 0.1286], ["Ge", 0.125, 0.625, 0.1286], ["Ge", 0.375, 0.875, 0.1286], ["Ge", 0.625, 0.125, 0.1286], ["Ge", 0.875, 0.375, 0.1286], ["Ge", 0.625, 0.625, 0.1286], ["Ge", 0.875, 0.875, 0.1286], ["Ge", 0.0007, 0.9984, 0.0861], ["Ge", 0.2494, 0.2504, 0.0863], ["Ge", 0.9986, 0.5, 0.0838], ["Ge", 0.2501, 0.7529, 0.0836], ["Ge", 0.4963, 0.0035, 0.0824], ["Ge", 0.7462, 0.2543, 0.0848], ["Ge", 0.4955, 0.5024, 0.0878], ["Ge", 0.7504, 0.7542, 0.0846], ["Ge", 0.124, 0.3697, 0.0437], ["Ge", 0.3699, 0.1354, 0.0398], ["Ge", 0.1269, 0.8813, 0.0404], ["Ge", 0.3774, 0.6241, 0.0428], ["Ge", 0.6127, 0.3795, 0.0437], ["Ge", 0.8816, 0.1322, 0.0459], ["Ge", 0.6248, 0.8779, 0.0395], ["Ge", 0.8716, 0.6248, 0.0402], ["Ge", 0.0088, 0.2397, 0.9982], ["Ge", 0.2158, 0.0408, 0.9968], ["Ge", 0.9885, 0.7653, 0.9973], ["Ge", 0.2598, 0.4841, 0.002], ["Ge", 0.4694, 0.2863, 0.9951], ["Ge", 0.7732, 0.0004, 0.0013], ["Ge", 0.5419, 0.7061, 0.0023], ["Ge", 0.6966, 0.5427, 0.005], ["Er", 0.3862, 0.8591, 0.9138], ["O", 0.0484, 0.1655, 0.6356], ["O", 0.7245, 0.8478, 0.4775], ["Ti", 0.046, 0.3319, 0.6421], ["O", 0.2003, 0.6502, 0.5435], ["N", 0.023, 0.436, 0.6906], ["O", 0.8936, 0.6384, 0.7605], ["Ti", 0.1623, 0.868, 0.7509], ["Er", 0.0888, 0.1197, 0.7858], ["Ti", 0.3816, 0.3835, 0.911], ["O", 0.735, 0.4293, 0.8795], ["Er", 0.1087, 0.603, 0.9133], ["O", 0.742, 0.4326, 0.7157], ["Er", 0.3898, 0.0762, 0.8157], ["N", 0.543, 0.9501, 0.8021], ["N", 0.7162, 0.6584, 0.8324], ["O", 0.7695, 0.0504, 0.9515], ["Er", 0.1768, 0.3569, 0.7361], ["Er", 0.2198, 0.3486, 0.8347], ["Er", 0.5459, 0.0167, 0.5859], ["Er", 0.7059, 0.031, 0.687], ["O", 0.635, 0.2085, 0.8758], ["O", 0.0116, 0.7546, 0.9446], ["N", 0.4623, 0.6425, 0.6128], ["Er", 0.7108, 0.5802, 0.7706], ["Er", 0.064, 0.5432, 0.5812], ["N", 0.9454, 0.6819, 0.5651], ["O", 0.5059, 0.2234, 0.6912], ["O", 0.5596, 0.2091, 0.7937], ["O", 0.5261, 0.9856, 0.8983], ["N", 0.1471, 0.113, 0.4561], ["Er", 0.0626, 0.0403, 0.58], ["Er", 0.3792, 0.0401, 0.6788], ["Er", 0.3925, 0.5813, 0.7496], ["Ti", 0.5612, 0.7435, 0.5828], ["Er", 0.7469, 0.2996, 0.9313], ["N", 0.2573, 0.4672, 0.8911], ["N", 0.9786, 0.5537, 0.8603], ["O", 0.4906, 0.7368, 0.8713], ["Ti", 0.5407, 0.2603, 0.6399], ["O", 0.5359, 0.4715, 0.7777], ["O", 0.9231, 0.3242, 0.4583], ["N", 0.5258, 0.9454, 0.7041], ["Er", 0.5458, 0.4751, 0.5708], ["Er", 0.2898, 0.7803, 0.5816], ["N", 0.0243, 0.9451, 0.7531], ["Er", 0.5393, 0.7928, 0.4945], ["Er", 0.5998, 0.364, 0.8365], ["Er", 0.8953, 0.808, 0.726], ["O", 0.8825, 0.2327, 0.8901], ["O", 0.0556, 0.2025, 0.7262], ["O", 0.1845, 0.9078, 0.5445], ["N", 0.0966, 0.9002, 0.6335], ["Er", 0.8244, 0.0094, 0.509], ["O", 0.2479, 0.3241, 0.4704], ["Er", 0.8096, 0.4836, 0.6566], ["Er", 0.2572, 0.501, 0.5019], ["O", 0.4346, 0.3727, 0.6198], ["Er", 0.6364, 0.604, 0.9008], ["N", 0.4608, 0.8536, 0.5549], ["N", 0.8959, 0.6637, 0.6654], ["O", 0.9735, 0.7751, 0.8313], ["O", 0.2323, 0.9828, 0.7916], ["N", 0.3748, 0.2366, 0.8797], ["N", 0.1003, 0.7418, 0.7131], ["Ti", 0.8643, 0.6819, 0.8553], ["Er", 0.0569, 0.6107, 0.7944], ["Er", 0.1476, 0.8686, 0.845], ["O", 0.491, 0.0266, 0.4747], ["N", 0.1128, 0.1426, 0.972], ["O", 0.7639, 0.3897, 0.7952], ["O", 0.1143, 0.4195, 0.5319], ["N", 0.545, 0.2404, 0.9499], ["Er", 0.3134, 0.2727, 0.5762], ["O", 0.2222, 0.9561, 0.705], ["Er", 0.8877, 0.3177, 0.746], ["N", 0.3629, 0.3922, 0.9722], ["N", 0.1507, 0.6412, 0.4546], ["O", 0.9793, 0.9329, 0.4732], ["Er", 0.877, 0.8046, 0.6125], ["O", 0.6007, 0.6484, 0.5397], ["Er", 0.7194, 0.0815, 0.7917], ["O", 0.294, 0.9831, 0.8693], ["O", 0.785, 0.9985, 0.8561], ["O", 0.6525, 0.3336, 0.5421], ["Er", 0.057, 0.2596, 0.5039], ["Er", 0.5028, 0.7686, 0.6701], ["Er", 0.7811, 0.2529, 0.5809], ["O", 0.7385, 0.1569, 0.4681], ["O", 0.6766, 0.0832, 0.5447], ["O", 0.2612, 0.2332, 0.7825], ["O", 0.1638, 0.5701, 0.9738], ["O", 0.9239, 0.9235, 0.5583], ["O", 0.5656, 0.7054, 0.7401], ["Er", 0.6334, 0.864, 0.8549], ["Er", 0.5955, 0.3155, 0.7402], ["O", 0.1989, 0.7494, 0.7933], ["Er", 0.5765, 0.1961, 0.5038], ["O", 0.2838, 0.9817, 0.9531], ["O", 0.2347, 0.733, 0.8864], ["O", 0.7026, 0.4981, 0.9541], ["O", 0.6621, 0.145, 0.6276], ["Er", 0.8854, 0.9105, 0.92], ["N", 0.9012, 0.1717, 0.8062], ["O", 0.3497, 0.8734, 0.6424], ["O", 0.332, 0.4403, 0.7106], ["O", 0.1858, 0.3865, 0.6192], ["O", 0.6609, 0.3808, 0.6254], ["O", 0.8784, 0.882, 0.9896], ["O", 0.7825, 0.7587, 0.9001], ["N", 0.6023, 0.6569, 0.4467], ["O", 0.3882, 0.4171, 0.5404], ["O", 0.5126, 0.725, 0.9503], ["O", 0.7451, 0.1818, 0.7306], ["Er", 0.039, 0.0348, 0.6852], ["O", 0.3546, 0.6742, 0.6942], ["O", 0.4907, 0.4807, 0.8803], ["O", 0.1843, 0.1556, 0.5455], ["O", 0.0482, 0.4016, 0.7865], ["O", 0.872, 0.9459, 0.6733], ["O", 0.4243, 0.14, 0.6225], ["O", 0.2707, 0.5184, 0.7995], ["O", 0.4281, 0.1379, 0.5422], ["Er", 0.1796, 0.1091, 0.9037], ["Ti", 0.9138, 0.1066, 0.8581], ["Er", 0.3239, 0.5257, 0.6491], ["N", 0.9245, 0.3841, 0.6113], ["N", 0.355, 0.8496, 0.4558], ["Er", 0.8993, 0.3752, 0.8445], ["Er", 0.3526, 0.6096, 0.8542], ["Ti", 0.5819, 0.8729, 0.7531], ["Ti", 0.1923, 0.8091, 0.6649], ["Ti", 0.5147, 0.1514, 0.9036], ["O", 0.9259, 0.164, 0.5428], ["N", 0.6516, 0.8405, 0.618], ["O", 0.9031, 0.3165, 0.9713], ["N", 0.1607, 0.6505, 0.6378], ["Er", 0.042, 0.7816, 0.5213], ["N", 0.028, 0.9973, 0.8813], ["Er", 0.2997, 0.0256, 0.5091], ["O", 0.1019, 0.2147, 0.8526], ["N", 0.7346, 0.9199, 0.7477], ["Ti", 0.0451, 0.6132, 0.6798]]}, "structure_after_r2scan": {"lattice_angstrom": [[11.361, 0.0, 0.0], [0.0, 11.361, 0.0], [0.0, 0.0, 33.117]], "sites_fractional": [["Ge", 0.0402, 0.004, 0.4347], ["Ge", 0.2209, 0.2275, 0.431], ["Ge", 0.0564, 0.5464, 0.4244], ["Ge", 0.2621, 0.742, 0.4265], ["Ge", 0.4476, 0.9604, 0.4302], ["Ge", 0.8057, 0.247, 0.4369], ["Ge", 0.5181, 0.5228, 0.4412], ["Ge", 0.7227, 0.7527, 0.4348], ["Ge", 0.1249, 0.3709, 0.3852], ["Ge", 0.3719, 0.1262, 0.3882], ["Ge", 0.1338, 0.8716, 0.3849], ["Ge", 0.3878, 0.6128, 0.3845], ["Ge", 0.641, 0.3763, 0.3957], ["Ge", 0.8905, 0.1111, 0.3872], ["Ge", 0.6155, 0.8794, 0.3865], ["Ge", 0.8769, 0.6371, 0.3927], ["Ge", 0.9968, 0.2477, 0.3433], ["Ge", 0.2519, 0.0031, 0.3431], ["Ge", 0.0006, 0.7521, 0.3445], ["Ge", 0.2516, 0.4991, 0.3432], ["Ge", 0.5099, 0.2541, 0.3478], ["Ge", 0.75, 0.0008, 0.3447], ["Ge", 0.5006, 0.7493, 0.343], ["Ge", 0.7536, 0.5011, 0.3476], ["Ge", 0.125, 0.125, 0.3002], ["Ge", 0.375, 0.375, 0.3002], ["Ge", 0.125, 0.625, 0.3002], ["Ge", 0.375, 0.875, 0.3002], ["Ge", 0.625, 0.125, 0.3002], ["Ge", 0.875, 0.375, 0.3002], ["Ge", 0.625, 0.625, 0.3002], ["Ge", 0.875, 0.875, 0.3002], ["Ge", 0.0, 0.0, 0.2573], ["Ge", 0.25, 0.25, 0.2573], ["Ge", 0.0, 0.5, 0.2573], ["Ge", 0.25, 0.75, 0.2573], ["Ge", 0.5, 0.0, 0.2573], ["Ge", 0.75, 0.25, 0.2573], ["Ge", 0.5, 0.5, 0.2573], ["Ge", 0.75, 0.75, 0.2573], ["Ge", 0.125, 0.375, 0.2144], ["Ge", 0.375, 0.125, 0.2144], ["Ge", 0.125, 0.875, 0.2144], ["Ge", 0.375, 0.625, 0.2144], ["Ge", 0.625, 0.375, 0.2144], ["Ge", 0.875, 0.125, 0.2144], ["Ge", 0.625, 0.875, 0.2144], ["Ge", 0.875, 0.625, 0.2144], ["Ge", 0.0, 0.25, 0.1715], ["Ge", 0.25, 0.0, 0.1715], ["Ge", 0.0, 0.75, 0.1715], ["Ge", 0.25, 0.5, 0.1715], ["Ge", 0.5, 0.25, 0.1715], ["Ge", 0.75, 0.0, 0.1715], ["Ge", 0.5, 0.75, 0.1715], ["Ge", 0.75, 0.5, 0.1715], ["Ge", 0.125, 0.125, 0.1286], ["Ge", 0.375, 0.375, 0.1286], ["Ge", 0.125, 0.625, 0.1286], ["Ge", 0.375, 0.875, 0.1286], ["Ge", 0.625, 0.125, 0.1286], ["Ge", 0.875, 0.375, 0.1286], ["Ge", 0.625, 0.625, 0.1286], ["Ge", 0.875, 0.875, 0.1286], ["Ge", 0.0003, 0.9978, 0.0855], ["Ge", 0.2494, 0.2499, 0.0861], ["Ge", 0.9981, 0.5, 0.084], ["Ge", 0.2504, 0.7522, 0.084], ["Ge", 0.4979, 0.0027, 0.0825], ["Ge", 0.7472, 0.2513, 0.0846], ["Ge", 0.495, 0.501, 0.0875], ["Ge", 0.7525, 0.7531, 0.0839], ["Ge", 0.1221, 0.3688, 0.0434], ["Ge", 0.3713, 0.1346, 0.0395], ["Ge", 0.1281, 0.8802, 0.0401], ["Ge", 0.3728, 0.6203, 0.0425], ["Ge", 0.6129, 0.3761, 0.0439], ["Ge", 0.8751, 0.1239, 0.0436], ["Ge", 0.6249, 0.8761, 0.0388], ["Ge", 0.8718, 0.6209, 0.0387], ["Ge", 0.0039, 0.2379, 0.998], ["Ge", 0.2154, 0.0415, 0.9963], ["Ge", 0.9918, 0.7615, 0.9972], ["Ge", 0.2592, 0.4793, 0.9999], ["Ge", 0.4721, 0.2844, 0.9942], ["Ge", 0.7733, 0.9873, 0.996], ["Ge", 0.5368, 0.7058, 0.0027], ["Ge", 0.6909, 0.542, 0.0052], ["Er", 0.3805, 0.8613, 0.9126], ["O", 0.0514, 0.1574, 0.6386], ["O", 0.7215, 0.8463, 0.4796], ["Ti", 0.0474, 0.3249, 0.6422], ["O", 0.1911, 0.6452, 0.5447], ["N", 0.0247, 0.427, 0.6902], ["O", 0.8943, 0.6436, 0.7655], ["Ti", 0.1511, 0.8645, 0.7546], ["Er", 0.0834, 0.1159, 0.7909], ["Ti", 0.383, 0.3835, 0.9093], ["O", 0.7455, 0.4414, 0.8794], ["Er", 0.1104, 0.6017, 0.9106], ["O", 0.7514, 0.4222, 0.7175], ["Er", 0.3814, 0.0598, 0.8204], ["N", 0.5324, 0.9417, 0.8005], ["N", 0.7075, 0.6656, 0.832], ["O", 0.7651, 0.0208, 0.9449], ["Er", 0.1738, 0.34, 0.7363], ["Er", 0.232, 0.3442, 0.8332], ["Er", 0.5496, 0.0099, 0.5906], ["Er", 0.7044, 0.0258, 0.6897], ["O", 0.643, 0.2185, 0.8768], ["O", 0.0193, 0.7473, 0.9447], ["N", 0.4479, 0.6387, 0.6121], ["Er", 0.7146, 0.5775, 0.7719], ["Er", 0.0594, 0.5366, 0.5824], ["N", 0.9439, 0.6784, 0.5691], ["O", 0.5143, 0.217, 0.6936], ["O", 0.5787, 0.2093, 0.7953], ["O", 0.5104, 0.9907, 0.8901], ["N", 0.1386, 0.1114, 0.4575], ["Er", 0.061, 0.0362, 0.5832], ["Er", 0.3754, 0.0276, 0.6806], ["Er", 0.4013, 0.5585, 0.7488], ["Ti", 0.546, 0.7411, 0.583], ["Er", 0.7445, 0.3123, 0.9302], ["N", 0.26, 0.4664, 0.8893], ["N", 0.988, 0.5481, 0.8563], ["O", 0.4856, 0.7364, 0.8731], ["Ti", 0.5427, 0.2539, 0.6424], ["O", 0.5468, 0.4613, 0.7767], ["O", 0.9268, 0.3091, 0.4613], ["N", 0.5245, 0.9364, 0.7029], ["Er", 0.5387, 0.4689, 0.5728], ["Er", 0.28, 0.7665, 0.5854], ["N", 0.014, 0.9408, 0.7551], ["Er", 0.5384, 0.7904, 0.4964], ["Er", 0.613, 0.3675, 0.8361], ["Er", 0.8914, 0.8036, 0.7272], ["O", 0.8812, 0.2368, 0.8923], ["O", 0.0507, 0.1914, 0.7299], ["O", 0.1798, 0.899, 0.5499], ["N", 0.0835, 0.8935, 0.6356], ["Er", 0.8262, 0.0063, 0.5133], ["O", 0.2394, 0.3229, 0.4725], ["Er", 0.8152, 0.4728, 0.6593], ["Er", 0.2501, 0.4936, 0.5058], ["O", 0.4366, 0.3677, 0.6215], ["Er", 0.625, 0.6072, 0.9031], ["N", 0.4454, 0.8565, 0.5547], ["N", 0.8926, 0.6562, 0.6674], ["O", 0.9532, 0.7874, 0.8578], ["O", 0.2216, 0.9757, 0.7951], ["N", 0.3807, 0.2372, 0.8775], ["N", 0.0974, 0.7369, 0.7142], ["Ti", 0.8529, 0.6626, 0.8594], ["Er", 0.0565, 0.5901, 0.7939], ["Er", 0.1343, 0.8641, 0.8489], ["O", 0.489, 0.0191, 0.4781], ["N", 0.1109, 0.1435, 0.9719], ["O", 0.7765, 0.3939, 0.797], ["O", 0.1028, 0.4173, 0.5322], ["N", 0.5507, 0.2353, 0.9501], ["Er", 0.3171, 0.2629, 0.5801], ["O", 0.2136, 0.952, 0.7066], ["Er", 0.8888, 0.3085, 0.7487], ["N", 0.365, 0.3885, 0.9711], ["N", 0.1626, 0.6296, 0.4527], ["O", 0.9769, 0.927, 0.476], ["Er", 0.8842, 0.8015, 0.6171], ["O", 0.5854, 0.645, 0.5394], ["Er", 0.7185, 0.073, 0.7919], ["O", 0.2786, 0.9796, 0.871], ["O", 0.77, 0.9894, 0.854], ["O", 0.6449, 0.3247, 0.5457], ["Er", 0.0587, 0.2502, 0.5081], ["Er", 0.4982, 0.7596, 0.6706], ["Er", 0.7768, 0.2493, 0.5842], ["O", 0.7373, 0.1495, 0.4717], ["O", 0.6775, 0.0738, 0.5478], ["O", 0.2582, 0.2222, 0.7829], ["O", 0.1622, 0.5583, 0.9701], ["O", 0.9249, 0.9172, 0.5606], ["O", 0.5706, 0.6955, 0.739], ["Er", 0.6238, 0.8571, 0.8515], ["Er", 0.6067, 0.3063, 0.7413], ["O", 0.1615, 0.7483, 0.7977], ["Er", 0.5783, 0.1834, 0.5087], ["O", 0.2816, 0.9818, 0.9527], ["O", 0.2355, 0.7318, 0.8864], ["O", 0.6877, 0.4953, 0.9545], ["O", 0.6641, 0.1387, 0.629], ["Er", 0.8895, 0.8808, 0.9156], ["N", 0.8955, 0.1687, 0.8098], ["O", 0.3422, 0.8642, 0.6454], ["O", 0.3271, 0.4246, 0.7109], ["O", 0.1858, 0.3801, 0.618], ["O", 0.6641, 0.3747, 0.6277], ["O", 0.8828, 0.8737, 0.987], ["O", 0.776, 0.7266, 0.9067], ["N", 0.6008, 0.6567, 0.4479], ["O", 0.3811, 0.41, 0.5434], ["O", 0.506, 0.7264, 0.9509], ["O", 0.7515, 0.1728, 0.732], ["Er", 0.0338, 0.0304, 0.6887], ["O", 0.3638, 0.6527, 0.6947], ["O", 0.4925, 0.479, 0.8783], ["O", 0.1879, 0.1461, 0.5491], ["O", 0.0546, 0.3916, 0.7853], ["O", 0.868, 0.9411, 0.6749], ["O", 0.4236, 0.1317, 0.6262], ["O", 0.2785, 0.5219, 0.799], ["O", 0.4325, 0.1303, 0.5469], ["Er", 0.1681, 0.1107, 0.9032], ["Ti", 0.892, 0.1017, 0.862], ["Er", 0.3191, 0.5156, 0.6511], ["N", 0.9235, 0.3759, 0.6118], ["N", 0.3584, 0.8415, 0.4566], ["Er", 0.9099, 0.3666, 0.8456], ["Er", 0.353, 0.6088, 0.8544], ["Ti", 0.5797, 0.8634, 0.7521], ["Ti", 0.1842, 0.8088, 0.6668], ["Ti", 0.5202, 0.1546, 0.9018], ["O", 0.9258, 0.1555, 0.5454], ["N", 0.6363, 0.837, 0.6176], ["O", 0.8942, 0.3139, 0.9726], ["N", 0.1603, 0.6447, 0.6388], ["Er", 0.038, 0.7829, 0.5265], ["N", 0.0193, 0.0061, 0.8811], ["Er", 0.3152, 0.0047, 0.5192], ["O", 0.1092, 0.2239, 0.8533], ["N", 0.7314, 0.9141, 0.7476], ["Ti", 0.0445, 0.6079, 0.6809]]}, "definitions": "The barrier for holes is the channel's valence edge less the insulator's, and that for electrons is the insulator's conduction edge less the channel's. By our own rule, the glass's valence edge passes over one filled level for every 20 anions, which in oxides usually puts it 0.2 to 0.7 eV under the highest, and with nitrogen can put it further. Its conduction edge passes over up to as many empty levels that are spread over fewer than ten atoms.", "notes_on_the_results": {"why_null": "Most of this design's stacks have no gap, so charge can cross their interfaces and pin the line-up. The mean barriers are left null, as are those of each stack with no gap."}, "run_times": ["r²SCAN and HSE06 on the channel's crystal in our DFT code (8 atoms): 44 s on 16 vCPUs (Intel Xeon).", "melt, quench and vibrations of the glass with PET-MAD, 6 runs (103 atoms): 1,986 to 2,089 s each on 4 vCPUs (AMD EPYC).", "r²SCAN relaxation of the glass in our DFT code, 6 runs (103 atoms): 227 to 1,022 s each on 16 vCPUs (AMD EPYC, Intel Xeon).", "levels of the glass in our DFT code, once with HSE06 and twice with dielectric-dependent PBE0, 6 runs (103 atoms): 323 to 1,323 s each on 16 vCPUs (AMD EPYC, Intel Xeon).", "melt and quench of the insulator on the channel with PET-MAD, 10 runs (231 atoms): 591 to 1,296 s each on 16 vCPUs (AMD EPYC, Intel Xeon).", "r²SCAN relaxation of the stack in our DFT code, 10 runs (231 atoms): 467 to 836 s each on 16 vCPUs (AMD EPYC, Intel Xeon)."]}